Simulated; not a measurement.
{"step": "SiH3F* → SiH2F* + H*", "face": "C49-TiSi₂(021)", "about": "Part of a network of reactions for the thermal atomic layer deposition of TiSi2 on itself. The slab was cut from the crystal at rev-vdW-DF2's lattice (a = 3.537, b = 13.585, c = 3.572 Å), and is 8.6 Å thick, with its lowest 56% of atoms held and Si outermost. In rev-vdW-DF2 it had the lowest surface energy, by only 0.1%, of 34 endings of 9 low-index faces that aren't polar, each in its smallest cell, at chemical potentials midway between those of the film's equilibria with its two neighbouring solids. In rev-vdW-DF2's tests of this slab with Cl, CO and an adatom, a finer k-mesh than the energies' moved an energy of adsorption by up to 0.010 eV (0.7%), a wider cell (where the site was the same) by 0.01 eV (0.8%), and more held layers by 0.04 eV (3.3%), where the percentages are of those energies' mean size. By rev-vdW-DF2's static energies this ending would take up more Si even at the film's Si-poor limit, so a lone fragment here binds to a face that would probably be partly covered. The solid TiSi2 of a cycle's reactions is the usual form, against which this one's static energy is -0.015 eV an atom in rev-vdW-DF2. The film is taken to be this form of the crystal, though it may grow in another, or be amorphous.", "method": "Plane-wave PAW DFT in our DFT code. rev-vdW-DF2 made the structures and vibrations, from starts that learned potentials proposed, and r²SCAN+rVV10, optB88-vdW and RPBE are single points on those structures. optB88-vdW is close kin to rev-vdW-DF2, so their agreement shows little, and RPBE has no dispersion, so it binds large fragments too weakly. A star marks what is adsorbed. Each fragment is alone in its cell on a clean face, where a film that grows is crowded and rough. Energies are electronic, with no zero-point energy unless they say so. The slab is Ti30Si60, with its lowest 50 atoms held, in a cell of 1.36 nm² by 25 Å, with a dipole correction. Its k-mesh is 2×2 shifted for structures and 3×3 for energies, which are extrapolated from a Gaussian smearing of 0.2 eV. Each energy had a search for lower electronic states. rev-vdW-DF2's also tested for a magnet, and the other methods have spin only where it found one. Wavenumbers are with the slab held still, so by the reduced mass the stretch of a bond to one of its atoms is too low, by up to about half where that atom is much the lighter. Reactants and products are each at their lowest found, and apart, from runs that aren't among those timed here. For a metal complex that any cycle doses, a whole silane, H2, O2, O3 and N2O, that is only among the forms in which it lands from the gas. Free molecules and solids were relaxed in rev-vdW-DF2 too, in cells and meshes of their own, and each method has one cutoff for them and the slab. Atoms count as bonded within 1.22 times the sum of their covalent radii plus 0.1 Å, and hollows of different stacking aren't told apart.", "search": "The learned potential PET-MAD began 18 scans and 40 guesses with the bonds half made, and refined the lowest, which it also tried at 24 other places. Another learned potential climbed from 32 copies of the lowest tops. DFT tried 4 of the lowest paths, and a lower one may exist. Moves between sites and conformers are taken to be faster than the step. One calculator jumped between all these structures, which is the likely cause of any warning on its trajectory's energy.", "known_errors": ["Against 15 barriers of small molecules on Ru, Rh, Ir and NiAl, derived from measurements (three are those of functionals that match molecular beams, one of them RPBE), the mean absolute error was 0.41 eV (46% of the mean size) in rev-vdW-DF2, 0.50 (55%) in r²SCAN+rVV10, 0.35 (39%) in optB88-vdW and 0.16 (18%) in RPBE. On average rev-vdW-DF2 put the 7 from the gas 0.56 eV (77%) too low, the 5 splittings on the surface 0.29 eV (31%) too low and the 3 recombinations 0.28 eV (22%) too high. In rev-vdW-DF2, 29 differences between them of over 0.2 eV (0.87 on average) were 58% off, and 86% had the right sign. So rev-vdW-DF2 missed our pass mark (0.2 eV and 25%, with differences under 50% off and 85% right in sign). RPBE met it. Trends between faces are barely tested. No measured case had a halogen, a precursor or a large ligand, or was on Mo or a silicide.", "A random 162 steps were searched again on PET-MAD alone, about three times as hard and from another seed. In rev-vdW-DF2 its top was over 0.1 eV lower (about 14% of a typical barrier) in 24, and that much higher in 11. Only 10 of the lower ones were converged saddles that lead to the products, and those were at most 0.5 eV lower.", "As a test of the program alone, VASP made r²SCAN+rVV10 single points on the same structures for 1099 steps of smaller fragments without spin. Its barriers differed from our DFT code's by a mean 0.004 eV (0.6% of their mean size), and by at most 0.03."], "outcome": "The top is a saddle that was converged on DFT's forces, with a negative curvature along its mode. DFT relaxations from its two sides gave the structures before and after it. Those could stop at 0.05 eV/Å, so either may be a shelf and no true minimum.", "top_above_the_reactants_eV": {"rev-vdW-DF2": 0.16, "r²SCAN+rVV10": 0.15, "optB88-vdW": 0.21, "RPBE": 0.26, "range": "0.11 eV, 56% of their mean size (0.06 eV without RPBE)"}, "top_above_the_free_molecule_eV": {"rev-vdW-DF2": -0.21, "r²SCAN+rVV10": -0.23, "optB88-vdW": -0.15, "RPBE": 0.41, "range": "0.64 eV, 256% of their mean size (0.08 eV without RPBE)", "signs": "differ, but only by RPBE's"}, "reaction_energy_eV": {"rev-vdW-DF2": -0.93, "r²SCAN+rVV10": -1.11, "optB88-vdW": -0.87, "RPBE": -0.8, "range": "0.31 eV, 33% of their mean size (0.24 eV without RPBE)", "signs": "agree"}, "rates": {"about": "By transition-state theory, at kT/h over the highest in free energy of the top and the two sides, with no tunnelling, diffusion or count of equivalent paths. Where two fragments meet, a constant is per site, and is to be multiplied by both coverages. The adsorbate's atoms vibrate harmonically on a rigid slab, with imaginary modes and those under 50 cm⁻¹ raised to that, which understates the entropy of what is loosely bound.", "°C": [200, 300, 400], "forward": {"rev-vdW-DF2_zero_point_change_to_the_top_eV": -0.08, "rev-vdW-DF2_prefactor_over_the_top_at_300_°C_per_s": "2.2e+12", "log10_rate_constant_per_s": {"rev-vdW-DF2": [11.4, 11.6, 11.7], "r²SCAN+rVV10": [11.6, 11.7, 11.8], "optB88-vdW": [10.9, 11.2, 11.4], "RPBE": [10.4, 10.8, 11.0], "range": [1.2, 0.9, 0.8], "range_without_RPBE": [0.7, 0.5, 0.4]}}, "backward": {"rev-vdW-DF2_zero_point_change_to_the_top_eV": -0.05, "rev-vdW-DF2_prefactor_over_the_top_at_300_°C_per_s": "1.3e+13", "log10_rate_constant_per_s": {"rev-vdW-DF2": [1.9, 3.9, 5.3], "r²SCAN+rVV10": [0.2, 2.5, 4.1], "optB88-vdW": [2.0, 4.0, 5.4], "RPBE": [2.3, 4.2, 5.6], "range": [2.1, 1.7, 1.5], "range_without_RPBE": [1.8, 1.5, 1.3]}}, "from_the_gas": {"about": "Of an ideal gas that is trapped at every collision, and then either leaves or takes this step, on 15 sites a nm².", "collisions_per_site_and_s_at_10_Pa": [11000.0, 10000.0, 9600.0], "log10_chance_per_collision": {"rev-vdW-DF2": [-0.9, -1.2, -1.4], "r²SCAN+rVV10": [-0.7, -1.0, -1.2], "optB88-vdW": [-1.5, -1.7, -1.8], "RPBE": [-7.4, -6.6, -6.0], "range": [6.7, 5.6, 4.8], "range_without_RPBE": [0.8, 0.7, 0.6]}}}, "in_rev-vdW-DF2": {"apart": {"SiH3F*": "Si to 1 Si and 1 Ti; H to 1 Ti", "SiH2F*": "Si to 1 Si and 1 Ti; H to 1 Ti", "H*": "H to 1 Si"}, "along_the_path": {"before": {"eV_against_the_top_on_the_structures_mesh": -0.16, "parting_Si2–H3_Å": 1.55, "bonded": "Si to 1 Si and 1 Ti; H to 1 Ti"}, "top": {"eV_against_the_top_on_the_structures_mesh": 0.0, "parting_Si2–H3_Å": 2.06, "bonded": "Si to 1 Si and 1 Ti; H to 1 Si and 1 Ti"}, "after": {"eV_against_the_top_on_the_structures_mesh": -0.54, "parting_Si2–H3_Å": 3.44, "bonded": "Si to 1 Si; H to 1 Si and 1 Ti"}}, "at_the_top": {"bonds_to_the_slab_Å": {"Si2–Si(s)": [2.69], "Si2–Ti(s)": [2.79], "H3–Si(s)": [1.71], "H3–Ti(s)": [1.91]}, "own_bonds_Å": {"F1–Si2": 1.65, "Si2–H4": 1.5, "Si2–H5": 1.5}, "bader_charge_e": -0.68, "bader_charges_e": {"F1": -0.87, "Si2": 2.04, "H3": -0.54, "H4": -0.65, "H5": -0.65}, "work_function_eV": {"clean": 4.95, "with_it": 5.17}, "d_band_centre_of_the_bonded_atoms_when_clean_eV": 1.01, "largest_move_of_a_slab_atom_Å": 0.2, "wavenumbers_cm-1": "132i 51 77 132 184 305 447 738 757 822 852 950 1200 2098 2117", "structure_Å": "F1 0.00 0.00 2.47; Si2 -0.93 -1.06 1.62; H3 -1.18 0.61 0.44; H4 -0.38 -2.39 2.03; H5 -2.29 -0.84 2.21; Ti(s) -0.51 -0.37 -1.05; Si(s) -2.19 -2.32 -0.40; Si(s) -0.57 2.16 0.04"}}, "notes": ["SiH3F* is taken as it lands from the gas, with no full bond from its Si to the slab. A form with one may be much lower, and may be the one in which it lands on another face.", "In RPBE the reactant lies above the free molecule at this structure, so that method's rates here mean little."], "run_times": ["a search for a fragment's poses with the learned potential PET-MAD (95 atoms): 337 s on 16 vCPUs (Intel Xeon).", "a search for a step's saddles with the learned potential PET-MAD (95 atoms): 1,716 s on 16 vCPUs (Intel Xeon).", "rev-vdW-DF2 search for a saddle and its ends in our DFT code, with the learned potential PET-MAD choosing the steps, 2 runs (95 atoms): 402 to 534 s each on 16 vCPUs (AMD EPYC).", "rev-vdW-DF2 relaxation of a slab in our DFT code (90 atoms): 52 s on 16 vCPUs (Intel Xeon).", "rev-vdW-DF2 single point on a slab in our DFT code, with a search for lower electronic states, 3 runs (90 to 95 atoms): 31 to 298 s each on 16 vCPUs (AMD EPYC, Intel Xeon).", "r²SCAN+rVV10 single point on a slab in our DFT code, with a search for lower electronic states, 2 runs (90 to 95 atoms): 119 to 134 s each on 16 vCPUs (AMD EPYC).", "optB88-vdW single point on a slab in our DFT code, with a search for lower electronic states, 2 runs (90 to 95 atoms): 33 to 55 s each on 16 vCPUs (AMD EPYC).", "RPBE single point on a slab in our DFT code, with a search for lower electronic states, 2 runs (90 to 95 atoms): 32 to 44 s each on 16 vCPUs (AMD EPYC).", "searches for saddles and their ends with a learned potential, and not DFT (95 atoms): 16 s on one shared H100.", "rev-vdW-DF2 force constants of an adsorbate by finite differences in our DFT code (95 atoms): 387 s on 16 vCPUs (AMD EPYC)."]}